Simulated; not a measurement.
{"formula": "BaCuScSe3", "space_group": "Cmcm", "property": "Seebeck coefficient against doping and temperature", "of": {"carriers": "electrons"}, "method": {"name": "Boltzmann equation at a constant relaxation time, on r²SCAN's bands with spin–orbit coupling", "program": "The DFT code and BoltzTraP2 26.3.1", "known_error": "In our tests on 18 doped crystals with gaps under 1 eV in r²SCAN, it missed 76 measured coefficients by 24 μV/K in the median, and nine in ten by under 100. Our checks add no k-points between the lines that a note describes, so a value can occasionally be off by several times what they show, above all where many bands cross near an edge, as in a supercell."}, "notes": ["Each mass is that of one parabolic band with as many electrons and the same conductivity or Seebeck coefficient. Those are of the electrons alone, and count the undoped crystal's own among them.", "The values without an axis are for grains of all orientations side by side.", "While one sign of carrier conducts, the coefficient depends on how the relaxation time changes with energy, and not on its length. The second set of values has scattering in proportion to the density of states, which in doped crystals missed measurements by more, nearly always falling short, and sometimes had the wrong sign.", "The highest power factor is sought among the dopings of 10¹⁷ to 10²¹ per cm³ that give the coefficient the carriers' own sign, and leave the Fermi level within 0.5 eV of the gap.", "Doping only moves the Fermi level in the static crystal's bands, which is crude at 10²¹ per cm³. Phonon drag and polarons are left out, and whether the crystal can be so doped or so heated isn't calculated.", "The remaining notes are on the crystal's structure and ground state.", "r²SCAN puts Cu's and Ag's filled d levels too high, so such a compound's gap is typically 0.6 to 1.1 eV too narrow, and can close."], "caution": "Some of these results are doubtful; see the notes after them.", "structure": {"cell": {"a": 4.061, "b": 13.928, "c": 10.247}, "sites": [["Ba", "4c", 0, 0.2525, 0.25], ["Cu", "4c", 0, 0.5329, 0.25], ["Sc", "4a", 0, 0, 0], ["Se", "4c", 0, 0.9345, 0.25], ["Se", "8f", 0, 0.3709, 0.5532]], "relaxed_in": "r²SCAN", "starting_structure": "a calculated one, made by putting other elements into a structure from the Materials Project or the Crystallography Open Database and relaxing it with the learned potential PET-OMat"}, "values": {"net_doping_per_cm3": [1e+18, 1e+19, 1e+20, 1e+21], "seebeck_coefficient_microvolt_per_K": {"300 K": [-464, -270, -105, -31], "600 K": [-559, -362, -178, -60], "900 K": [-407, -417, -230, -86]}, "seebeck_coefficient_with_scattering_by_density_of_states_microvolt_per_K": {"300 K": [-416, -224, -69, -7], "600 K": [-502, -306, -125, -15], "900 K": [-367, -353, -166, -28]}, "seebeck_coefficient_by_axis_microvolt_per_K": {"a": {"300 K": [-467, -272, -108, -37], "600 K": [-565, -369, -186, -70], "900 K": [-447, -428, -242, -98]}, "b": {"300 K": [-464, -269, -102, -2], "600 K": [-549, -352, -165, -14], "900 K": [-437, -394, -202, -29]}, "c": {"300 K": [-459, -264, -99, -24], "600 K": [-547, -351, -166, -43], "900 K": [-250, -398, -214, -70]}}, "conductivity_over_relaxation_time_1e18_per_ohm_m_s": {"300 K": [0.04, 0.4, 3.8, 29], "600 K": [0.038, 0.37, 3.6, 28], "900 K": [0.05, 0.35, 3.4, 26]}, "conductivity_over_relaxation_time_by_axis_1e18_per_ohm_m_s": {"a": {"300 K": [0.072, 0.72, 7.0, 63], "600 K": [0.07, 0.7, 6.9, 62], "900 K": [0.095, 0.68, 6.7, 60]}, "b": {"300 K": [0.024, 0.24, 2.3, 11], "600 K": [0.022, 0.22, 2.1, 10], "900 K": [0.026, 0.19, 1.8, 9.1]}, "c": {"300 K": [0.023, 0.23, 2.1, 12], "600 K": [0.02, 0.2, 1.9, 12], "900 K": [0.029, 0.18, 1.7, 11]}}, "undoped_seebeck_coefficient_microvolt_per_K": {"600 K": -9, "900 K": -41}, "undoped_seebeck_coefficient_with_scattering_by_density_of_states_microvolt_per_K": {"600 K": 43, "900 K": -56}, "undoped_seebeck_coefficient_by_axis_microvolt_per_K": {"a": {"600 K": -63, "900 K": -116}, "b": {"600 K": -175, "900 K": -143}, "c": {"600 K": 236, "900 K": 202}}, "undoped_conductivity_over_relaxation_time_1e18_per_ohm_m_s": {"600 K": 0.0013, "900 K": 0.035}, "undoped_conductivity_over_relaxation_time_by_axis_1e18_per_ohm_m_s": {"a": {"600 K": 0.0023, "900 K": 0.063}, "b": {"600 K": 0.00065, "900 K": 0.017}, "c": {"600 K": 0.00095, "900 K": 0.026}}, "undoped_carriers_of_each_sign_per_cm3": {"600 K": 1.8e+16, "900 K": 5.4e+17}, "fermi_level_above_the_conduction_band_bottom_eV": {"300 K": [-0.07, -0.01, 0.09, 0.36], "600 K": [-0.21, -0.08, 0.06, 0.35], "900 K": [-0.35, -0.18, 0.02, 0.33]}, "conductivity_mass_in_electron_masses": {"300 K": [0.71, 0.71, 0.74, 0.98], "600 K": [0.75, 0.75, 0.78, 1.0], "900 K": [0.81, 0.81, 0.84, 1.1]}, "seebeck_mass_in_electron_masses": {"300 K": [0.8, 0.8, 0.82, 1.0], "600 K": [0.83, 0.83, 0.85, 1.0], "900 K": [0.87, 0.88, 0.89, 1.0]}, "highest_power_factor_over_relaxation_time_1e10_W_per_m_K2_s": {"300 K": 4.3, "600 K": 12, "900 K": 22}, "doping_at_that_power_factor_per_cm3": {"300 K": 7e+19, "600 K": 2e+20, "900 K": 4e+20}, "seebeck_coefficient_at_that_power_factor_microvolt_per_K": {"300 K": -128, "600 K": -128, "900 K": -134}, "gap_of_these_bands_eV": 0.82}, "ground_state": {"method": "r²SCAN", "program": "dft", "energy_above_hull_meV_per_atom": 0, "magnetic_order": "none"}, "notes_on_the_results": {"notes": ["The undoped crystal's own electrons and holes change the coefficient by 10 μV/K or more up to 10¹⁸ per cm³ at 900 K, and the second set's often at heavier doping and lower temperature too. Those values hang on the gap, and on giving electrons and holes the same relaxation time. r²SCAN usually makes a gap too narrow. HSE06 gives these bands a gap of 1.37 eV.", "The bands have a gap of 0.82 eV, against a gap of 0.87 eV without spin–orbit coupling.", "Within 0.3 eV of their bottom, the conduction bands have minima at the zone-boundary point k = (0, 1, 0) (one valley). Here k is in the reciprocal axes of the conventional cell. Valleys with a barrier of under 15 meV between them count as one. Where two bands cross, the interpolation can make the crossing look like a valley.", "The sums count the calculated bands' states within 1.2 eV of the band edges, with BoltzTraP2's limit on the Fermi function's argument (fd._FD_XMAX) set to 60. For the second set, our script finds the mean squared velocity at each energy in bins of 0.005 meV, on up to eight randomly shifted k-meshes.", "BoltzTraP2 interpolated the bands from 387 k-points that symmetry leaves distinct, and misses further points near the edges by about 1 meV. The crystal's lattice planes lie up to 10.2 Å apart, so each k-point near a band edge was put on a line of 12 across the zone, at right angles to those planes. As a check, the sums were repeated with lines of half as many, and with a Fourier series that is smoother from one line to the next, each time with other random shifts. That changes the given tables of Seebeck coefficients and conductivities by 3% or less, with a coefficient's size taken as at least 86 μV/K and at most 500.", "The undoped values hang on the gap, and the coefficient above all on the assumption that electrons and holes have the same relaxation time. At 600 K the two sets disagree even in its sign, so the bands alone don't settle it. At 600 K they hold only for a perfect crystal, since a real one's defects can outnumber so few carriers. At 300 K so few carriers cross the gap that they aren't given."]}, "run_times": {"this_property": ["r²SCAN+SOC single point with band energies, 3 runs (12 atoms, 80 k-points): from 29 s (bands at 34 k-points) to 3.8 min (bands at 215 k-points) on 16 vCPUs, summing to 4.9 min.", "r²SCAN+SOC single point with band energies (12 atoms, 80 k-points, bands at 79 k-points): 91 s on 4 vCPUs (Intel Xeon 6975P-C).", "BoltzTraP2, band interpolation and Boltzmann transport, 3 runs (12 atoms, 12 bands): from 10 s to 12 s (both of those: 387 irreducible k-points) on 4 vCPUs (AMD EPYC), summing to 33 s.", "BoltzTraP2, band interpolation and search for valleys (12 atoms, 12 bands, 178 irreducible k-points): 2 s on 4 vCPUs (Intel Xeon).", "Together these used 87 vCPU-minutes."]}}